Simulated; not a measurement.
{"formula": "Hf8FeZn2", "space_group": "C2/m", "property": "orbital make-up of the electronic states", "method": {"name": "r²SCAN, with Löwdin's projections of the states", "program": "our DFT code", "known_error": "In our tests on 61 crystals, our DFT code and VASP agreed within 0.05 eV on a centre and 1 point on a share nine times in ten, but another choice of orbitals often changes a share by 10 to 60% of itself, and typically moves a centre by 0.1 eV, or by 0.3 for an early metal's d and 0.7 for a metal's p."}, "notes": ["Our DFT code projects the states on free atoms' orbitals, made orthogonal by Löwdin's method, and our own script averages over energy, so counts and shares are approximate.", "A shell's centre is the mean energy of the middle 80% of its filled states, over all its element's atoms, and its marks are the means around their 10% and 90% points. Its count includes its share of the bonds, so a formally empty shell has one too.", "In our tests against measurement (in arXiv:1505.05245 and arXiv:2007.11150), r²SCAN put the d states of Zn and Cd 1.6 to 3.2 eV too high.", "Energies are from the Fermi level, and states are counted down to −12 eV, or −17 for Hf 5d and Zn 3d. A shell may have gaps between its marks, so its centre is a mean and needn't be a level. Weight in a distant band can pull a mark far out, and the centre too.", "Densities of states are of both spins, and are converged to about 5%, except beside narrow peaks and in dips. Those at the Fermi level are averaged over about 0.1 eV, so beside a steep edge they take in its tail.", "The rest of the states lies in shells that aren't named, such as most elements' outer s, or in no orbital, as between the atoms. Most metals' empty p shells aren't projected on, so their neighbours' counts and shares take in part of that weight.", "These states are calculated without spin–orbit coupling, which would split Hf 5d.", "The remaining notes are on the crystal's structure and ground state.", "r²SCAN puts the magnetic metals Cr, Fe and Co too low in energy beside many of their compounds, so one that has been made can seem unstable, most of all where that element is among its competing phases.", "r²SCAN can give a metal moments that are too large, or that the real one lacks, and can choose the wrong order."], "caution": "The crystal's structure or ground state is in some doubt; see the notes after the results.", "values": {"filled_shells": {"Hf 5d": {"electrons_per_atom": 3.2, "centre_eV": -1.69, "lower_mark_eV": -4.0, "upper_mark_eV": -0.4}, "Fe 3d": {"electrons_per_atom": 6.9, "centre_eV": -1.63, "lower_mark_eV": -2.9, "upper_mark_eV": -0.6}, "Zn 3d": {"electrons_per_atom": 9.9, "centre_eV": -7.35, "lower_mark_eV": -7.4, "upper_mark_eV": -7.3}}, "states_at_the_fermi_level_per_eV_per_atom": 0.59, "mean_states_per_eV_per_atom_in_ranges_from_the_fermi_level": {"−1.5 to 0 eV": 1.08, "−0.3 to 0 eV": 0.79, "0 to 0.3 eV": 0.49, "0 to 1.5 eV": 0.75}, "shares_at_the_fermi_level_percent": {"Hf 5d": 72, "Fe 3d": 8, "the rest": 19}, "states_at_the_fermi_level_per_eV_per_atom_of_its_element": {"Hf 5d": 0.59, "Fe 3d": 0.51, "Zn 3d": 0.015}}, "structure": {"cell": {"a": 15.729, "b": 4.638, "c": 5.913, "beta": 93.67}, "sites": [["Hf", "4i", 0.0894, 0, 0.4295], ["Hf", "4i", 0.166, 0, 0.9121], ["Hf", "4i", 0.2925, 0, 0.4024], ["Hf", "4i", 0.4698, 0, 0.2471], ["Fe", "2a", 0, 0, 0], ["Zn", "4i", 0.3474, 0, 0.8496]], "relaxed_in": "r²SCAN", "starting_structure": "a calculated one from the Alexandria database"}, "ground_state": {"method": "r²SCAN", "program": "our DFT code", "energy_above_hull_meV_per_atom": 79, "magnetic_order": "ferromagnetic", "kind_of_order_is_decided_in_this_method": false}, "notes_on_the_results": {"notes": ["Within 1.5 eV of the Fermi level the density of states, per eV and atom and averaged over about 0.1 eV, is highest (1.30) at −0.95 eV. It stays above half of that from −2.93 to −0.03 eV, which reaches beyond those 1.5 eV. Within 1.5 eV of the Fermi level it is lowest (0.47) at +0.15 eV.", "The remaining notes are on the crystal's structure and ground state.", "The magnetic order is undecided, since the lowest states are too close to rank with confidence."]}, "run_times": {"this_property": ["Our DFT code, r²SCAN single point with density of states (11 atoms, 384 k-points, 2,475-point k-mesh for the density of states, spin-polarised): 10 min on 16 vCPUs (Intel Xeon)."]}}